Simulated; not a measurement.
{"formula": "Mg30CrTiO32", "space_group": "P4/mmm", "property": "electric field gradients and quadrupole couplings", "method": {"name": "r²SCAN+U (U = 1 eV on Cr and 1.4 eV on Ti)", "program": "dft", "known_error": "In our tests on 74 crystals, none a known magnet or with a U, 83 quadrupole couplings lay typically 10% from the measured ones, but small ones can be far off, and in four salts with nearly degenerate d orbitals Fe's Mössbauer splittings were mostly 1.6 to 3 times too large."}, "notes": ["The gradients are for atoms at rest. Vzz is the tensor's principal value of largest size. A coupling is the size of eQVzz/h, for the isotope's tabulated quadrupole moment Q (Stone, IAEA, INDC(NDS)-0833, 2021). A site's number counts its element's sites in the structure's order.", "The remaining notes are on the crystal's structure and ground state.", "In our tests on oxides, the gap in r²SCAN with a U missed measured ones by 0.5 eV on average, and was about as often too wide as too narrow.", "r²SCAN+U can choose the wrong magnetic order, or give one to a crystal that really has none."], "caution": "Some of these results are doubtful; see the notes after them.", "values": {"sites": {"Mg1": {"Vzz_1e21_V_per_m2": -2.05, "asymmetry": 0.0, "isotope": "25Mg", "quadrupole_coupling_size_MHz": 9.87, "highest_NQR_line_MHz": 2.96}, "Mg2": {"Vzz_1e21_V_per_m2": -0.41, "asymmetry": 0.04, "isotope": "25Mg", "quadrupole_coupling_size_MHz": 1.98, "highest_NQR_line_MHz": 0.592}, "Mg3": {"Vzz_1e21_V_per_m2": -0.99, "asymmetry": 0.2, "isotope": "25Mg", "quadrupole_coupling_size_MHz": 4.78, "highest_NQR_line_MHz": 1.42}, "Mg4": {"Vzz_1e21_V_per_m2": -0.42, "asymmetry": 0.93, "isotope": "25Mg", "quadrupole_coupling_size_MHz": 2.04, "highest_NQR_line_MHz": 0.545}, "Mg5": {"Vzz_1e21_V_per_m2": 0.33, "asymmetry": 0.29, "isotope": "25Mg", "quadrupole_coupling_size_MHz": 1.61, "highest_NQR_line_MHz": 0.474}, "Mg6": {"Vzz_1e21_V_per_m2": -0.166, "asymmetry": 0.19, "isotope": "25Mg", "quadrupole_coupling_size_MHz": 0.8, "highest_NQR_line_MHz": 0.238}, "Mg7": {"Vzz_1e21_V_per_m2": 0.29, "asymmetry": 0.27, "isotope": "25Mg", "quadrupole_coupling_size_MHz": 1.39, "highest_NQR_line_MHz": 0.412}, "Mg8": {"Vzz_1e21_V_per_m2": 0.29, "asymmetry": 0.07, "isotope": "25Mg", "quadrupole_coupling_size_MHz": 1.38, "highest_NQR_line_MHz": 0.412}, "Cr": {"Vzz_1e21_V_per_m2": -10.0, "asymmetry": 0.0, "isotope": "53Cr", "quadrupole_coupling_size_MHz": 36.3, "highest_NQR_line_MHz": 18.2}, "Ti": {"Vzz_1e21_V_per_m2": 5.8, "asymmetry": 0.07, "Vzz_axis": "at 56° to its shortest bond (to O)", "isotope": "49Ti", "quadrupole_coupling_size_MHz": 34.6, "highest_NQR_line_MHz": 7.41}, "O1": {"Vzz_1e21_V_per_m2": -0.68, "asymmetry": 0.03, "isotope": "17O", "quadrupole_coupling_size_MHz": 0.419, "highest_NQR_line_MHz": 0.126}, "O2": {"Vzz_1e21_V_per_m2": -0.55, "asymmetry": 0.45, "isotope": "17O", "quadrupole_coupling_size_MHz": 0.339, "highest_NQR_line_MHz": 0.098}, "O3": {"Vzz_1e21_V_per_m2": -0.138, "asymmetry": 0.83, "isotope": "17O", "quadrupole_coupling_size_MHz": 0.085, "highest_NQR_line_MHz": 0.023}, "O4": {"Vzz_1e21_V_per_m2": -0.38, "asymmetry": 0.97, "isotope": "17O", "quadrupole_coupling_size_MHz": 0.236, "highest_NQR_line_MHz": 0.063}, "O5": {"Vzz_1e21_V_per_m2": 1.6, "asymmetry": 0.34, "isotope": "17O", "quadrupole_coupling_size_MHz": 0.992, "highest_NQR_line_MHz": 0.291}, "O6": {"Vzz_1e21_V_per_m2": -0.24, "asymmetry": 0.29, "isotope": "17O", "quadrupole_coupling_size_MHz": 0.146, "highest_NQR_line_MHz": 0.043}, "O7": {"Vzz_1e21_V_per_m2": 0.49, "asymmetry": 0.93, "isotope": "17O", "quadrupole_coupling_size_MHz": 0.303, "highest_NQR_line_MHz": 0.081}, "O8": {"Vzz_1e21_V_per_m2": 0.165, "asymmetry": 0.59, "isotope": "17O", "quadrupole_coupling_size_MHz": 0.102, "highest_NQR_line_MHz": 0.029}}}, "structure": {"cell": {"a": 8.418, "c": 8.496}, "sites": [["Mg", "1a", 0, 0, 0], ["Mg", "1c", 0.5, 0.5, 0], ["Mg", "2e", 0, 0.5, 0.5], ["Mg", "2f", 0, 0.5, 0], ["Mg", "4j", 0.25, 0.25, 0], ["Mg", "4k", 0.2493, 0.2493, 0.5], ["Mg", "8s", 0.249, 0, 0.2477], ["Mg", "8t", 0.2486, 0.5, 0.2486], ["Cr", "1b", 0, 0, 0.5], ["Ti", "1d", 0.5, 0.5, 0.5], ["O", "2g", 0, 0, 0.2343], ["O", "2h", 0.5, 0.5, 0.2434], ["O", "4i", 0, 0.5, 0.2499], ["O", "4l", 0.2527, 0, 0], ["O", "4m", 0.2491, 0, 0.5], ["O", "4n", 0.2496, 0.5, 0], ["O", "4o", 0.2427, 0.5, 0.5], ["O", "8r", 0.25, 0.25, 0.2506]], "relaxed_in": "r²SCAN+U (U = 1 eV on Cr and 1.4 eV on Ti)", "starting_structure": "a calculated one from the Materials Project"}, "ground_state": {"method": "r²SCAN+U", "program": "dft", "energy_above_hull_meV_per_atom": 44, "magnetic_order": "ferrimagnetic", "kind_of_order_is_decided_in_this_method": false}, "notes_on_the_results": {"notes": ["The gradients are those of the magnetic state, whose order, uneven filling of the orbitals or slight distortion can give a site a gradient or an asymmetry that the structure's symmetry forbids. Where it makes a site's atoms differ, the largest is given. Vzz runs from −0.17 to −0.14 at Mg6 and from −0.16 to +0.17 at O8. An NQR line leaves out the hyperfine field of that order, which would split it.", "Where the asymmetry is near 1, Vzz's sign and axis say little.", "The remaining notes are on the crystal's structure and ground state.", "The lowest calculated mixture of competing phases rests on the fitted energy of Cr, with which that metal's compounds are usually off by 0.1 eV for each of its atoms, and seldom by over 0.3. Alloys and other metal-rich compounds of Cr are left out in r²SCAN+U, and one of them might lower the mixture.", "The magnetic order is undecided, since the lowest states are too close to rank with confidence.", "The electrons with a U may settle in several states, and this is the lowest that a search found in this cell."]}, "run_times": {"this_property": ["r²SCAN+U single point with electric field gradients (64 atoms, 96 k-points, spin-polarised): 2.4 min on 16 vCPUs (Intel Xeon)."]}}